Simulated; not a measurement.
{"formula": "LiTlFeBr4", "space_group": "I-4", "property": "refractive index and optical absorption", "method": {"name": "r²SCAN+U+rVV10 by independent particles, moved to HSE06's gap, without excitons, local fields, phonons or spin–orbit coupling", "program": "dft", "known_error": "We have no test on magnets, and in our tests on 54 other crystals with direct gaps over 1.2 eV, it missed the refractive index measured below the gap by 3% on average."}, "notes": ["In a magnet one shift for all transitions is crude, and those within an ion's own shell, which colour many such crystals, are missing. If p, d or f levels of Tl form a band edge, spin–orbit coupling mixes them, which can brighten a weak or forbidden transition, though not one that parity forbids.", "Spin–orbit coupling, which is left out, narrows the band gap by an estimated 0.05 eV, and may move the onsets by as much.", "The onsets share the error of HSE06's gap. In our tests on 44 magnetic insulators of 3d metals, HSE06 missed the measured gap, mostly an edge of absorption, by 0.7 eV on average, and was usually too wide.", "The remaining notes are on the crystal's structure and ground state.", "In our tests on five chlorides and bromides, the gap in r²SCAN with a U was up to 1.5 eV too narrow.", "r²SCAN+U+rVV10 can choose the wrong magnetic order, or give one to a crystal that really has none."], "caution": "Some of these results are doubtful; see the notes after them.", "values": {"refractive_index_at_long_wavelengths": 1.9, "electronic_permittivity": 3.61, "refractive_index_at_589_nm": 1.95, "refractive_index_at_589_nm_by_polarisation": {"across c": 1.98, "along c": 1.91}, "birefringence_at_long_wavelengths": 0.061, "birefringence_at_589_nm": 0.067, "abbe_number": 22, "onset_of_direct_absorption_at_1_per_μm_eV": 3.81, "onset_above_band_gap_eV": 0.23, "onset_of_direct_absorption_at_10_per_μm_eV": 4.78, "direct_absorption_at_589_nm_per_μm": 0, "efficiency_of_an_ideal_solar_cell_0.5_μm_thick_by_direct_absorption_percent": 0.3}, "structure": {"cell": {"a": 7.17, "c": 8.355}, "sites": [["Li", "2a", 0, 0, 0], ["Tl", "2b", 0, 0, 0.5], ["Fe", "2c", 0, 0.5, 0.25], ["Br", "8g", 0.1873, 0.2238, 0.1647]], "relaxed_in": "r²SCAN+U+rVV10 (U = 2.5 eV on Fe)", "starting_structure": "a calculated one from the Alexandria database"}, "ground_state": {"method": "r²SCAN+U+rVV10", "program": "dft", "energy_above_hull_meV_per_atom": 76, "magnetic_order": "antiferromagnetic"}, "notes_on_the_results": {"notes": ["Every transition is moved up by 0.70 eV, which makes the least direct gap 3.62 eV, as in HSE06. The band gap in HSE06 is 3.58 eV, and without phonons nothing is absorbed between the two.", "The transition across r²SCAN+U+rVV10's least direct gap is forbidden or nearly so: its Kane energy 2|p|²/m is under 0.01 eV. The first transition at that point whose mean Kane energy is 1 eV or more lies 1.74 eV higher.", "The polarisations' onsets lie close together: their spread, from where one reaches 1 per μm to where all do, is 0.06 eV.", "Up to 11 eV, the mean ε₂, smoothed by 0.1 eV, has 5 peaks, of which the lowest in energy and the most prominent are 0.41 at 4.1 eV, 4.9 at 5.8 eV, 5.6 at 6.5 eV and 4.1 at 9.5 eV.", "The order of its spins splits polarisations that the given structure makes alike, so the spread of the onsets is unsure, and the birefringence may owe something to that order."]}, "run_times": {"this_property": ["HSE06 single point with band energies (14 atoms, 18 k-points, bands at 4 k-points, spin-polarised): 67 s on 16 vCPUs (Intel Xeon).", "r²SCAN+U+rVV10 single point with independent-particle optics (14 atoms, 96 k-points, 24-point k-mesh for the optics, 145 bands, k·p interpolation between the k-points, spin-polarised): 88 s on 16 vCPUs (Intel Xeon).", "r²SCAN+U+rVV10 single point with independent-particle optics (14 atoms, 96 k-points, 1 k-point for the optics, 42 empty bands, spin-polarised): 52 s on 16 vCPUs (Intel Xeon).", "Together these used 55 vCPU-minutes."]}}